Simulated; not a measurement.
{"material": "amorphous Zr₀.₈P₀.₂O₁.₂₈N₀.₅₅ on GaN", "family": "amorphous insulators on GaN and silicon carbide", "design": {"channel": "GaN", "host": "Zr", "guest": "P", "share": 0.2, "nitrogen": 0.3}, "what": "one periodic stack of amorphous Zr₀.₈P₀.₂O₁.₂₈N₀.₅₅ and GaN(0001), with two interfaces", "formula": "Ga120Zr32H18N144O57P8", "method": "Quenched from the melt with the learned potential PET-MAD, and partly relaxed in r²SCAN with the channel's inner planes held. The barriers use this stack's line-up, HSE06 edges for the channel, and dielectric-dependent PBE0 edges for the vibrating glass. The channel is two mirrored halves, whose backs are capped with hydrogen and face each other across a gap.", "check_against_measurements": {"summary": "Barriers for holes were compared with 18 photoemission values from three groups, mostly of simple oxides on GaN. A change of insulator within one group's values was 0.63 eV off, against 1.03 eV for predicting no change, but among the metal oxides alone it was hardly better than predicting no change. Barriers for electrons failed the same check (1.6 eV off, no better than no change), and oxynitrides, the interface's own dipole and the other properties are unchecked.", "properties": {"barrier for holes": {"bar": "missed, with an error in a change of 0.63 eV, where 0.5 was allowed and predicting no change gives 1.03", "least_change_taken_as_resolved": "0.65 eV"}}, "failed": {"barrier for electrons": "an error in a change of 1.63 eV, against a bar of 0.50 and 1.60 for predicting no change"}}, "known_limit": "Against 12 measured cases on GaN and SiC, ten of this method's conduction edges were within about 0.8 eV, as often high as low. MgO's was about 3 eV too low, and that of an oxide of Al and Ti 1.5 eV too high. So a change in the barrier for electrons between insulators was no better than predicting none.", "caveats": ["By our own rule, a cell is partly crystallised if its cations' strongest Bragg peak is over half a perfect crystal's. Glassy ones have 0.15 to 0.4 of it, and some lie between.", "The hybrid's gaps of these glasses can miss those of real films by about 2 eV either way. Silica's is 9.9 eV against a measured 8.9 (Afanas'ev and Stesmans, 2000), and MgO's barriers on GaN are 2.3 eV for holes and 0.1 for electrons, against a measured 1.2 and 2.8 (Supardan and colleagues, 2019)."], "against_photoemission": "This very pair wasn't compared. In the check's ZrO₂ on GaN, the insulator's conduction edge over the channel's valence edge is 0.32 eV below one group's measured value, and the barrier for holes is 0.75 eV above one group's measured value. Nitrogen moves the valence edge, and this design may miss by another amount.", "quench_ps": 13.8, "partly_crystallised": false, "strongest_bragg_peak_of_the_cations": 0.254, "barriers_ev": {"electrons": 1.125, "holes": 0.157}, "r2scan_gap_at_one_k_point_ev": 2.026, "largest_force_left_ev_angstrom": 0.088, "structure_from_learned_potential": {"lattice_angstrom": [[9.567, 5.524, 0.0], [-9.567, 5.524, 0.0], [0.0, 0.0, 45.66]], "sites_fractional": [["Ga", 0.0078, 0.5055, 0.6166], ["Ga", 0.1719, 0.83, 0.6144], ["Ga", 0.0009, 0.9933, 0.6204], ["Ga", 0.1687, 0.3345, 0.6138], ["Ga", 0.3398, 0.6678, 0.6127], ["Ga", 0.3409, 0.1709, 0.6121], ["Ga", 0.4987, 0.5016, 0.6155], ["Ga", 0.6891, 0.841, 0.6166], ["Ga", 0.5031, 0.0026, 0.6077], ["Ga", 0.6747, 0.3382, 0.6171], ["Ga", 0.8294, 0.6601, 0.6123], ["Ga", 0.8258, 0.1587, 0.6156], ["N", 0.1729, 0.6679, 0.5994], ["N", 0.3336, 0.9973, 0.5988], ["N", 0.1677, 0.1641, 0.6015], ["N", 0.3346, 0.4993, 0.5987], ["N", 0.5137, 0.8382, 0.6021], ["N", 0.5099, 0.341, 0.6006], ["N", 0.6652, 0.6675, 0.6003], ["N", 0.8454, 0.0069, 0.6004], ["N", 0.668, 0.1713, 0.6001], ["N", 0.8389, 0.4994, 0.6003], ["N", 0.0025, 0.8309, 0.603], ["N", 0.9956, 0.3308, 0.6028], ["Ga", 0.1667, 0.6663, 0.5573], ["Ga", 0.332, 0.9994, 0.5562], ["Ga", 0.1655, 0.1658, 0.5584], ["Ga", 0.3336, 0.4992, 0.5569], ["Ga", 0.5022, 0.8324, 0.5575], ["Ga", 0.5024, 0.3355, 0.5579], ["Ga", 0.6654, 0.6666, 0.5576], ["Ga", 0.8356, 0.0012, 0.5581], ["Ga", 0.6687, 0.1696, 0.557], ["Ga", 0.8341, 0.4994, 0.5578], ["Ga", 0.0005, 0.8343, 0.5586], ["Ga", 0.9992, 0.3332, 0.5587], ["N", 0.0, 0.5, 0.5436], ["N", 0.1667, 0.8333, 0.5436], ["N", 0.0, 0.0, 0.5436], ["N", 0.1667, 0.3333, 0.5436], ["N", 0.3333, 0.6667, 0.5436], ["N", 0.3333, 0.1667, 0.5436], ["N", 0.5, 0.5, 0.5436], ["N", 0.6667, 0.8333, 0.5436], ["N", 0.5, 0.0, 0.5436], ["N", 0.6667, 0.3333, 0.5436], ["N", 0.8333, 0.6667, 0.5436], ["N", 0.8333, 0.1667, 0.5436], ["Ga", 0.0, 0.5, 0.5007], ["Ga", 0.1667, 0.8333, 0.5007], ["Ga", 0.0, 0.0, 0.5007], ["Ga", 0.1667, 0.3333, 0.5007], ["Ga", 0.3333, 0.6667, 0.5007], ["Ga", 0.3333, 0.1667, 0.5007], ["Ga", 0.5, 0.5, 0.5007], ["Ga", 0.6667, 0.8333, 0.5007], ["Ga", 0.5, 0.0, 0.5007], ["Ga", 0.6667, 0.3333, 0.5007], ["Ga", 0.8333, 0.6667, 0.5007], ["Ga", 0.8333, 0.1667, 0.5007], ["N", 0.1667, 0.6667, 0.4867], ["N", 0.3333, 1.0, 0.4867], ["N", 0.1667, 0.1667, 0.4867], ["N", 0.3333, 0.5, 0.4867], ["N", 0.5, 0.8333, 0.4867], ["N", 0.5, 0.3333, 0.4867], ["N", 0.6667, 0.6667, 0.4867], ["N", 0.8333, 1.0, 0.4867], ["N", 0.6667, 0.1667, 0.4867], ["N", 0.8333, 0.5, 0.4867], ["N", 0.0, 0.8333, 0.4867], ["N", 1.0, 0.3333, 0.4867], ["Ga", 0.1667, 0.6667, 0.4438], ["Ga", 0.3333, 1.0, 0.4438], ["Ga", 0.1667, 0.1667, 0.4438], ["Ga", 0.3333, 0.5, 0.4438], ["Ga", 0.5, 0.8333, 0.4438], ["Ga", 0.5, 0.3333, 0.4438], ["Ga", 0.6667, 0.6667, 0.4438], ["Ga", 0.8333, 1.0, 0.4438], ["Ga", 0.6667, 0.1667, 0.4438], ["Ga", 0.8333, 0.5, 0.4438], ["Ga", 0.0, 0.8333, 0.4438], ["Ga", 1.0, 0.3333, 0.4438], ["N", 0.0, 0.5, 0.4298], ["N", 0.1667, 0.8333, 0.4298], ["N", 0.0, 0.0, 0.4298], ["N", 0.1667, 0.3333, 0.4298], ["N", 0.3333, 0.6667, 0.4298], ["N", 0.3333, 0.1667, 0.4298], ["N", 0.5, 0.5, 0.4298], ["N", 0.6667, 0.8333, 0.4298], ["N", 0.5, 0.0, 0.4298], ["N", 0.6667, 0.3333, 0.4298], ["N", 0.8333, 0.6667, 0.4298], ["N", 0.8333, 0.1667, 0.4298], ["Ga", 0.0, 0.5, 0.387], ["Ga", 0.1667, 0.8333, 0.387], ["Ga", 0.0, 0.0, 0.387], ["Ga", 0.1667, 0.3333, 0.387], ["Ga", 0.3333, 0.6667, 0.387], ["Ga", 0.3333, 0.1667, 0.387], ["Ga", 0.5, 0.5, 0.387], ["Ga", 0.6667, 0.8333, 0.387], ["Ga", 0.5, 0.0, 0.387], ["Ga", 0.6667, 0.3333, 0.387], ["Ga", 0.8333, 0.6667, 0.387], ["Ga", 0.8333, 0.1667, 0.387], ["N", 0.1667, 0.6667, 0.3729], ["N", 0.3333, 1.0, 0.3729], ["N", 0.1667, 0.1667, 0.3729], ["N", 0.3333, 0.5, 0.3729], ["N", 0.5, 0.8333, 0.3729], ["N", 0.5, 0.3333, 0.3729], ["N", 0.6667, 0.6667, 0.3729], ["N", 0.8333, 1.0, 0.3729], ["N", 0.6667, 0.1667, 0.3729], ["N", 0.8333, 0.5, 0.3729], ["N", 0.0, 0.8333, 0.3729], ["N", 1.0, 0.3333, 0.3729], ["H", 0.3333, 1.0, 0.3506], ["H", 0.1667, 0.1667, 0.3506], ["H", 0.3333, 0.5, 0.3506], ["H", 0.5, 0.8333, 0.3506], ["H", 0.6667, 0.6667, 0.3506], ["H", 0.6667, 0.1667, 0.3506], ["H", 0.8333, 0.5, 0.3506], ["H", 0.0, 0.8333, 0.3506], ["H", 1.0, 0.3333, 0.3506], ["Ga", 0.9982, 0.5038, 0.9999], ["Ga", 0.1661, 0.8375, 0.9986], ["Ga", 0.9966, 0.0001, 0.007], ["Ga", 0.1677, 0.3373, 0.9991], ["Ga", 0.3323, 0.6716, 0.0023], ["Ga", 0.3339, 0.1663, 0.0005], ["Ga", 0.5014, 0.499, 0.9996], ["Ga", 0.6567, 0.8266, 0.9999], ["Ga", 0.5003, 0.9992, 0.0014], ["Ga", 0.6698, 0.3345, 0.9997], ["Ga", 0.828, 0.6661, 0.9992], ["Ga", 0.8358, 0.1656, 0.9981], ["N", 0.1635, 0.6707, 0.0139], ["N", 0.3305, 0.999, 0.0146], ["N", 0.1652, 0.1681, 0.0135], ["N", 0.3338, 0.5025, 0.0143], ["N", 0.4973, 0.8335, 0.0161], ["N", 0.4998, 0.332, 0.014], ["N", 0.6648, 0.6664, 0.0143], ["N", 0.8277, 0.9967, 0.0136], ["N", 0.6725, 0.1677, 0.014], ["N", 0.833, 0.5028, 0.0146], ["N", 0.9977, 0.833, 0.0134], ["N", 0.9988, 0.3348, 0.0125], ["Ga", 0.1661, 0.6672, 0.0568], ["Ga", 0.3329, 0.9994, 0.0569], ["Ga", 0.1685, 0.1687, 0.0574], ["Ga", 0.3342, 0.5007, 0.0568], ["Ga", 0.4996, 0.8334, 0.0578], ["Ga", 0.5008, 0.3338, 0.0567], ["Ga", 0.6664, 0.6663, 0.0567], ["Ga", 0.8304, 0.9996, 0.0574], ["Ga", 0.6679, 0.1673, 0.0566], ["Ga", 0.8331, 0.5001, 0.0568], ["Ga", 0.9998, 0.8311, 0.0573], ["Ga", 0.9996, 0.3337, 0.0561], ["N", 0.0, 0.5, 0.0709], ["N", 0.1667, 0.8333, 0.0709], ["N", 0.0, 0.0, 0.0709], ["N", 0.1667, 0.3333, 0.0709], ["N", 0.3333, 0.6667, 0.0709], ["N", 0.3333, 0.1667, 0.0709], ["N", 0.5, 0.5, 0.0709], ["N", 0.6667, 0.8333, 0.0709], ["N", 0.5, 0.0, 0.0709], ["N", 0.6667, 0.3333, 0.0709], ["N", 0.8333, 0.6667, 0.0709], ["N", 0.8333, 0.1667, 0.0709], ["Ga", 0.0, 0.5, 0.1138], ["Ga", 0.1667, 0.8333, 0.1138], ["Ga", 0.0, 0.0, 0.1138], ["Ga", 0.1667, 0.3333, 0.1138], ["Ga", 0.3333, 0.6667, 0.1138], ["Ga", 0.3333, 0.1667, 0.1138], ["Ga", 0.5, 0.5, 0.1138], ["Ga", 0.6667, 0.8333, 0.1138], ["Ga", 0.5, 0.0, 0.1138], ["Ga", 0.6667, 0.3333, 0.1138], ["Ga", 0.8333, 0.6667, 0.1138], ["Ga", 0.8333, 0.1667, 0.1138], ["N", 0.1667, 0.6667, 0.1278], ["N", 0.3333, 1.0, 0.1278], ["N", 0.1667, 0.1667, 0.1278], ["N", 0.3333, 0.5, 0.1278], ["N", 0.5, 0.8333, 0.1278], ["N", 0.5, 0.3333, 0.1278], ["N", 0.6667, 0.6667, 0.1278], ["N", 0.8333, 1.0, 0.1278], ["N", 0.6667, 0.1667, 0.1278], ["N", 0.8333, 0.5, 0.1278], ["N", 0.0, 0.8333, 0.1278], ["N", 1.0, 0.3333, 0.1278], ["Ga", 0.1667, 0.6667, 0.1706], ["Ga", 0.3333, 1.0, 0.1706], ["Ga", 0.1667, 0.1667, 0.1706], ["Ga", 0.3333, 0.5, 0.1706], ["Ga", 0.5, 0.8333, 0.1706], ["Ga", 0.5, 0.3333, 0.1706], ["Ga", 0.6667, 0.6667, 0.1706], ["Ga", 0.8333, 1.0, 0.1706], ["Ga", 0.6667, 0.1667, 0.1706], ["Ga", 0.8333, 0.5, 0.1706], ["Ga", 0.0, 0.8333, 0.1706], ["Ga", 1.0, 0.3333, 0.1706], ["N", 0.0, 0.5, 0.1847], ["N", 0.1667, 0.8333, 0.1847], ["N", 0.0, 0.0, 0.1847], ["N", 0.1667, 0.3333, 0.1847], ["N", 0.3333, 0.6667, 0.1847], ["N", 0.3333, 0.1667, 0.1847], ["N", 0.5, 0.5, 0.1847], ["N", 0.6667, 0.8333, 0.1847], ["N", 0.5, 0.0, 0.1847], ["N", 0.6667, 0.3333, 0.1847], ["N", 0.8333, 0.6667, 0.1847], ["N", 0.8333, 0.1667, 0.1847], ["Ga", 0.0, 0.5, 0.2275], ["Ga", 0.1667, 0.8333, 0.2275], ["Ga", 0.0, 0.0, 0.2275], ["Ga", 0.1667, 0.3333, 0.2275], ["Ga", 0.3333, 0.6667, 0.2275], ["Ga", 0.3333, 0.1667, 0.2275], ["Ga", 0.5, 0.5, 0.2275], ["Ga", 0.6667, 0.8333, 0.2275], ["Ga", 0.5, 0.0, 0.2275], ["Ga", 0.6667, 0.3333, 0.2275], ["Ga", 0.8333, 0.6667, 0.2275], ["Ga", 0.8333, 0.1667, 0.2275], ["N", 0.1667, 0.6667, 0.2415], ["N", 0.3333, 1.0, 0.2415], ["N", 0.1667, 0.1667, 0.2415], ["N", 0.3333, 0.5, 0.2415], ["N", 0.5, 0.8333, 0.2415], ["N", 0.5, 0.3333, 0.2415], ["N", 0.6667, 0.6667, 0.2415], ["N", 0.8333, 1.0, 0.2415], ["N", 0.6667, 0.1667, 0.2415], ["N", 0.8333, 0.5, 0.2415], ["N", 0.0, 0.8333, 0.2415], ["N", 1.0, 0.3333, 0.2415], ["H", 0.3333, 1.0, 0.2639], ["H", 0.1667, 0.1667, 0.2639], ["H", 0.3333, 0.5, 0.2639], ["H", 0.5, 0.8333, 0.2639], ["H", 0.6667, 0.6667, 0.2639], ["H", 0.6667, 0.1667, 0.2639], ["H", 0.8333, 0.5, 0.2639], ["H", 0.0, 0.8333, 0.2639], ["H", 1.0, 0.3333, 0.2639], ["Zr", 0.0327, 0.0432, 0.8743], ["Zr", 0.8519, 0.0721, 0.809], ["Zr", 0.1109, 0.4019, 0.8772], ["O", 0.4896, 0.4985, 0.9597], ["O", 0.1926, 0.3576, 0.9599], ["Zr", 0.694, 0.2839, 0.7625], ["Zr", 0.881, 0.5533, 0.8641], ["O", 0.1759, 0.5143, 0.914], ["Zr", 0.5244, 0.3513, 0.6798], ["N", 0.7596, 0.1524, 0.8365], ["O", 0.7355, 0.0824, 0.653], ["O", 0.1569, 0.2562, 0.7265], ["O", 0.5212, 0.9853, 0.8085], ["N", 0.7213, 0.541, 0.8284], ["Zr", 0.9479, 0.1826, 0.743], ["O", 0.9984, 0.538, 0.9596], ["O", 0.9165, 0.1657, 0.6943], ["N", 0.3443, 0.6514, 0.6536], ["O", 0.992, 0.6342, 0.9046], ["O", 0.2805, 0.5819, 0.7956], ["O", 0.3129, 0.6706, 0.9609], ["Zr", 0.0241, 0.9337, 0.7582], ["O", 0.9118, 0.7633, 0.859], ["O", 0.8473, 0.7181, 0.7515], ["O", 0.4033, 0.1621, 0.6489], ["O", 0.6886, 0.8732, 0.8027], ["O", 0.0071, 0.6264, 0.8232], ["O", 0.3064, 0.5728, 0.862], ["O", 0.5632, 0.607, 0.8049], ["O", 0.1142, 0.8216, 0.7824], ["O", 0.31, 0.3507, 0.7713], ["Zr", 0.644, 0.5991, 0.7351], ["Zr", 0.2744, 0.0234, 0.68], ["O", 0.0701, 0.3048, 0.8155], ["Zr", 0.0786, 0.8482, 0.8289], ["O", 0.2837, 0.9173, 0.8324], ["Zr", 0.5513, 0.8954, 0.9317], ["Zr", 0.2043, 0.6799, 0.6806], ["O", 0.4966, 0.6566, 0.7513], ["Zr", 0.0762, 0.4767, 0.8012], ["O", 0.1525, 0.9495, 0.8847], ["Zr", 0.2142, 0.2216, 0.8063], ["N", 0.6905, 0.7311, 0.6977], ["N", 0.1881, 0.3652, 0.6554], ["O", 0.1491, 0.2464, 0.8703], ["P", 0.7999, 0.7461, 0.6725], ["N", 0.2512, 0.0929, 0.7792], ["P", 0.9819, 0.47, 0.7385], ["N", 0.6411, 0.4555, 0.7751], ["N", 0.8436, 0.3419, 0.7216], ["O", 0.3313, 0.1464, 0.9601], ["P", 0.5793, 0.4719, 0.8075], ["O", 0.2215, 0.8474, 0.6548], ["O", 0.3764, 0.8187, 0.7663], ["P", 0.6092, 0.1238, 0.8263], ["P", 0.9036, 0.1012, 0.9277], ["P", 0.4889, 0.0317, 0.7191], ["N", 0.0091, 0.0991, 0.7782], ["Zr", 0.7258, 0.2063, 0.6847], ["O", 0.4572, 0.6855, 0.9072], ["Zr", 0.8796, 0.5401, 0.6851], ["O", 0.6116, 0.8125, 0.9617], ["O", 0.7644, 0.976, 0.9176], ["N", 0.6832, 0.3404, 0.9587], ["N", 0.463, 0.4861, 0.6579], ["N", 0.5132, 0.1577, 0.6971], ["P", 0.3322, 0.5081, 0.6656], ["Zr", 0.7409, 0.757, 0.8341], ["Zr", 0.8604, 0.616, 0.7881], ["O", 0.8603, 0.9721, 0.8485], ["O", 0.6064, 0.0917, 0.9084], ["Zr", 0.1889, 0.0135, 0.9299], ["O", 0.1711, 0.0101, 0.7236], ["Zr", 0.4803, 0.7498, 0.7882], ["N", 0.5064, 0.0041, 0.9612], ["O", 0.4427, 0.3502, 0.8191], ["N", 0.0541, 0.6013, 0.7168], ["Zr", 0.1604, 0.6815, 0.9309], ["O", 0.324, 0.8491, 0.9124], ["N", 0.814, 0.8736, 0.6522], ["O", 0.6281, 0.2387, 0.8038], ["O", 0.1481, 0.845, 0.957], ["O", 0.3113, 0.2225, 0.6923], ["N", 0.7085, 0.3513, 0.6591], ["O", 0.1038, 0.0406, 0.6585], ["O", 0.4547, 0.8386, 0.8663], ["Zr", 0.3716, 0.9808, 0.8755], ["N", 0.5443, 0.144, 0.8557], ["Zr", 0.7527, 0.9474, 0.694], ["O", 0.7628, 0.6135, 0.6527], ["Zr", 0.3372, 0.9578, 0.7851], ["O", 0.3753, 0.1231, 0.9068], ["N", 0.9129, 0.4779, 0.7704], ["Zr", 0.325, 0.2069, 0.741], ["O", 0.6909, 0.4792, 0.7085], ["O", 0.4519, 0.4197, 0.7248], ["N", 0.0277, 0.063, 0.9231], ["O", 0.742, 0.4053, 0.894], ["O", 0.346, 0.9026, 0.7075], ["P", 0.4431, 0.6982, 0.8733], ["Zr", 0.3434, 0.5216, 0.9419], ["O", 0.888, 0.9767, 0.7284], ["Zr", 0.8245, 0.5147, 0.9374], ["N", 0.0308, 0.5553, 0.6568], ["Zr", 0.7504, 0.2282, 0.8785], ["N", 0.6205, 0.008, 0.7132], ["O", 0.8023, 0.1729, 0.7733], ["O", 0.8183, 0.6604, 0.9592], ["O", 0.1259, 0.0521, 0.8339], ["N", 0.0855, 0.4191, 0.7529], ["O", 0.9341, 0.7582, 0.6868], ["N", 0.9514, 0.4139, 0.8595], ["N", 0.4809, 0.1007, 0.7508], ["O", 0.571, 0.6978, 0.8604], ["Zr", 0.1152, 0.2001, 0.6827], ["O", 0.891, 0.1488, 0.9588], ["Zr", 0.2979, 0.4784, 0.7433], ["Zr", 0.5233, 0.1692, 0.9395], ["O", 0.9059, 0.8204, 0.8033], ["O", 0.2982, 0.528, 0.699], ["O", 0.925, 0.2206, 0.9043]]}, "structure_after_r2scan": {"lattice_angstrom": [[9.567, 5.524, 0.0], [-9.567, 5.524, 0.0], [0.0, 0.0, 45.66]], "sites_fractional": [["Ga", 0.0065, 0.5074, 0.6168], ["Ga", 0.1712, 0.8316, 0.6144], ["Ga", 0.9984, 0.9929, 0.6207], ["Ga", 0.1675, 0.3349, 0.6138], ["Ga", 0.3387, 0.6688, 0.6126], ["Ga", 0.339, 0.171, 0.6121], ["Ga", 0.4973, 0.5023, 0.6154], ["Ga", 0.6885, 0.8417, 0.6167], ["Ga", 0.503, 0.0037, 0.6088], ["Ga", 0.6731, 0.3386, 0.6172], ["Ga", 0.8282, 0.6605, 0.6126], ["Ga", 0.8238, 0.1589, 0.6153], ["N", 0.1725, 0.6694, 0.5994], ["N", 0.3336, 0.9983, 0.5989], ["N", 0.1663, 0.1649, 0.6014], ["N", 0.3337, 0.5, 0.5986], ["N", 0.5132, 0.8392, 0.602], ["N", 0.5086, 0.3419, 0.6006], ["N", 0.6648, 0.6681, 0.6003], ["N", 0.8442, 0.0075, 0.6001], ["N", 0.6668, 0.1723, 0.5998], ["N", 0.8377, 0.5005, 0.6003], ["N", 0.0011, 0.8311, 0.6029], ["N", 0.9947, 0.332, 0.6027], ["Ga", 0.1666, 0.6665, 0.5574], ["Ga", 0.3322, 0.9994, 0.5565], ["Ga", 0.1653, 0.1659, 0.5585], ["Ga", 0.3335, 0.4992, 0.557], ["Ga", 0.5025, 0.833, 0.5578], ["Ga", 0.5025, 0.3358, 0.5581], ["Ga", 0.6653, 0.6665, 0.5577], ["Ga", 0.8357, 0.0014, 0.5581], ["Ga", 0.6683, 0.1694, 0.5571], ["Ga", 0.834, 0.4995, 0.5579], ["Ga", 0.0003, 0.8344, 0.5587], ["Ga", 0.999, 0.3334, 0.5589], ["N", 0.0, 0.5, 0.5436], ["N", 0.1667, 0.8333, 0.5436], ["N", 0.0, 0.0, 0.5436], ["N", 0.1667, 0.3333, 0.5436], ["N", 0.3333, 0.6667, 0.5436], ["N", 0.3333, 0.1667, 0.5436], ["N", 0.5, 0.5, 0.5436], ["N", 0.6667, 0.8333, 0.5436], ["N", 0.5, 0.0, 0.5436], ["N", 0.6667, 0.3333, 0.5436], ["N", 0.8333, 0.6667, 0.5436], ["N", 0.8333, 0.1667, 0.5436], ["Ga", 0.0, 0.5, 0.5007], ["Ga", 0.1667, 0.8333, 0.5007], ["Ga", 0.0, 0.0, 0.5007], ["Ga", 0.1667, 0.3333, 0.5007], ["Ga", 0.3333, 0.6667, 0.5007], ["Ga", 0.3333, 0.1667, 0.5007], ["Ga", 0.5, 0.5, 0.5007], ["Ga", 0.6667, 0.8333, 0.5007], ["Ga", 0.5, 0.0, 0.5007], ["Ga", 0.6667, 0.3333, 0.5007], ["Ga", 0.8333, 0.6667, 0.5007], ["Ga", 0.8333, 0.1667, 0.5007], ["N", 0.1667, 0.6667, 0.4867], ["N", 0.3333, 1.0, 0.4867], ["N", 0.1667, 0.1667, 0.4867], ["N", 0.3333, 0.5, 0.4867], ["N", 0.5, 0.8333, 0.4867], ["N", 0.5, 0.3333, 0.4867], ["N", 0.6667, 0.6667, 0.4867], ["N", 0.8333, 1.0, 0.4867], ["N", 0.6667, 0.1667, 0.4867], ["N", 0.8333, 0.5, 0.4867], ["N", 0.0, 0.8333, 0.4867], ["N", 1.0, 0.3333, 0.4867], ["Ga", 0.1667, 0.6667, 0.4438], ["Ga", 0.3333, 1.0, 0.4438], ["Ga", 0.1667, 0.1667, 0.4438], ["Ga", 0.3333, 0.5, 0.4438], ["Ga", 0.5, 0.8333, 0.4438], ["Ga", 0.5, 0.3333, 0.4438], ["Ga", 0.6667, 0.6667, 0.4438], ["Ga", 0.8333, 1.0, 0.4438], ["Ga", 0.6667, 0.1667, 0.4438], ["Ga", 0.8333, 0.5, 0.4438], ["Ga", 0.0, 0.8333, 0.4438], ["Ga", 1.0, 0.3333, 0.4438], ["N", 0.0, 0.5, 0.4298], ["N", 0.1667, 0.8333, 0.4298], ["N", 0.0, 0.0, 0.4298], ["N", 0.1667, 0.3333, 0.4298], ["N", 0.3333, 0.6667, 0.4298], ["N", 0.3333, 0.1667, 0.4298], ["N", 0.5, 0.5, 0.4298], ["N", 0.6667, 0.8333, 0.4298], ["N", 0.5, 0.0, 0.4298], ["N", 0.6667, 0.3333, 0.4298], ["N", 0.8333, 0.6667, 0.4298], ["N", 0.8333, 0.1667, 0.4298], ["Ga", 0.0, 0.5, 0.387], ["Ga", 0.1667, 0.8333, 0.387], ["Ga", 0.0, 0.0, 0.387], ["Ga", 0.1667, 0.3333, 0.387], ["Ga", 0.3333, 0.6667, 0.387], ["Ga", 0.3333, 0.1667, 0.387], ["Ga", 0.5, 0.5, 0.387], ["Ga", 0.6667, 0.8333, 0.387], ["Ga", 0.5, 0.0, 0.387], ["Ga", 0.6667, 0.3333, 0.387], ["Ga", 0.8333, 0.6667, 0.387], ["Ga", 0.8333, 0.1667, 0.387], ["N", 0.1667, 0.6667, 0.3729], ["N", 0.3333, 1.0, 0.3729], ["N", 0.1667, 0.1667, 0.3729], ["N", 0.3333, 0.5, 0.3729], ["N", 0.5, 0.8333, 0.3729], ["N", 0.5, 0.3333, 0.3729], ["N", 0.6667, 0.6667, 0.3729], ["N", 0.8333, 1.0, 0.3729], ["N", 0.6667, 0.1667, 0.3729], ["N", 0.8333, 0.5, 0.3729], ["N", 0.0, 0.8333, 0.3729], ["N", 1.0, 0.3333, 0.3729], ["H", 0.3333, 1.0, 0.3506], ["H", 0.1667, 0.1667, 0.3506], ["H", 0.3333, 0.5, 0.3506], ["H", 0.5, 0.8333, 0.3506], ["H", 0.6667, 0.6667, 0.3506], ["H", 0.6667, 0.1667, 0.3506], ["H", 0.8333, 0.5, 0.3506], ["H", 0.0, 0.8333, 0.3506], ["H", 1.0, 0.3333, 0.3506], ["Ga", 0.9954, 0.5004, 0.9996], ["Ga", 0.1645, 0.8335, 0.999], ["Ga", 0.9967, 0.9978, 0.0062], ["Ga", 0.1659, 0.3336, 0.9996], ["Ga", 0.33, 0.6671, 0.0015], ["Ga", 0.3325, 0.1617, 0.9993], ["Ga", 0.4992, 0.4973, 0.999], ["Ga", 0.658, 0.8252, 0.0009], ["Ga", 0.4984, 0.9947, 0.0001], ["Ga", 0.6667, 0.3307, 0.9993], ["Ga", 0.8264, 0.6631, 0.9992], ["Ga", 0.8355, 0.1628, 0.9973], ["N", 0.162, 0.6666, 0.0139], ["N", 0.3303, 0.9961, 0.0144], ["N", 0.1657, 0.1652, 0.0134], ["N", 0.3321, 0.4997, 0.0144], ["N", 0.4955, 0.8297, 0.0157], ["N", 0.4969, 0.3293, 0.0135], ["N", 0.6632, 0.6628, 0.0146], ["N", 0.8289, 0.9963, 0.0137], ["N", 0.6707, 0.1637, 0.0134], ["N", 0.8307, 0.4994, 0.0145], ["N", 0.9961, 0.8304, 0.0136], ["N", 0.9969, 0.3319, 0.0125], ["Ga", 0.1661, 0.6667, 0.0566], ["Ga", 0.3332, 0.9994, 0.0566], ["Ga", 0.1687, 0.1683, 0.0571], ["Ga", 0.3341, 0.5006, 0.0567], ["Ga", 0.499, 0.8331, 0.0574], ["Ga", 0.5001, 0.3333, 0.0562], ["Ga", 0.666, 0.6656, 0.0568], ["Ga", 0.8309, 0.9999, 0.0572], ["Ga", 0.6676, 0.1666, 0.0561], ["Ga", 0.8327, 0.4997, 0.0566], ["Ga", 0.9995, 0.831, 0.0571], ["Ga", 0.9991, 0.3332, 0.056], ["N", 0.0, 0.5, 0.0709], ["N", 0.1667, 0.8333, 0.0709], ["N", 0.0, 0.0, 0.0709], ["N", 0.1667, 0.3333, 0.0709], ["N", 0.3333, 0.6667, 0.0709], ["N", 0.3333, 0.1667, 0.0709], ["N", 0.5, 0.5, 0.0709], ["N", 0.6667, 0.8333, 0.0709], ["N", 0.5, 0.0, 0.0709], ["N", 0.6667, 0.3333, 0.0709], ["N", 0.8333, 0.6667, 0.0709], ["N", 0.8333, 0.1667, 0.0709], ["Ga", 0.0, 0.5, 0.1138], ["Ga", 0.1667, 0.8333, 0.1138], ["Ga", 0.0, 0.0, 0.1138], ["Ga", 0.1667, 0.3333, 0.1138], ["Ga", 0.3333, 0.6667, 0.1138], ["Ga", 0.3333, 0.1667, 0.1138], ["Ga", 0.5, 0.5, 0.1138], ["Ga", 0.6667, 0.8333, 0.1138], ["Ga", 0.5, 0.0, 0.1138], ["Ga", 0.6667, 0.3333, 0.1138], ["Ga", 0.8333, 0.6667, 0.1138], ["Ga", 0.8333, 0.1667, 0.1138], ["N", 0.1667, 0.6667, 0.1278], ["N", 0.3333, 1.0, 0.1278], ["N", 0.1667, 0.1667, 0.1278], ["N", 0.3333, 0.5, 0.1278], ["N", 0.5, 0.8333, 0.1278], ["N", 0.5, 0.3333, 0.1278], ["N", 0.6667, 0.6667, 0.1278], ["N", 0.8333, 1.0, 0.1278], ["N", 0.6667, 0.1667, 0.1278], ["N", 0.8333, 0.5, 0.1278], ["N", 0.0, 0.8333, 0.1278], ["N", 1.0, 0.3333, 0.1278], ["Ga", 0.1667, 0.6667, 0.1706], ["Ga", 0.3333, 1.0, 0.1706], ["Ga", 0.1667, 0.1667, 0.1706], ["Ga", 0.3333, 0.5, 0.1706], ["Ga", 0.5, 0.8333, 0.1706], ["Ga", 0.5, 0.3333, 0.1706], ["Ga", 0.6667, 0.6667, 0.1706], ["Ga", 0.8333, 1.0, 0.1706], ["Ga", 0.6667, 0.1667, 0.1706], ["Ga", 0.8333, 0.5, 0.1706], ["Ga", 0.0, 0.8333, 0.1706], ["Ga", 1.0, 0.3333, 0.1706], ["N", 0.0, 0.5, 0.1847], ["N", 0.1667, 0.8333, 0.1847], ["N", 0.0, 0.0, 0.1847], ["N", 0.1667, 0.3333, 0.1847], ["N", 0.3333, 0.6667, 0.1847], ["N", 0.3333, 0.1667, 0.1847], ["N", 0.5, 0.5, 0.1847], ["N", 0.6667, 0.8333, 0.1847], ["N", 0.5, 0.0, 0.1847], ["N", 0.6667, 0.3333, 0.1847], ["N", 0.8333, 0.6667, 0.1847], ["N", 0.8333, 0.1667, 0.1847], ["Ga", 0.0, 0.5, 0.2275], ["Ga", 0.1667, 0.8333, 0.2275], ["Ga", 0.0, 0.0, 0.2275], ["Ga", 0.1667, 0.3333, 0.2275], ["Ga", 0.3333, 0.6667, 0.2275], ["Ga", 0.3333, 0.1667, 0.2275], ["Ga", 0.5, 0.5, 0.2275], ["Ga", 0.6667, 0.8333, 0.2275], ["Ga", 0.5, 0.0, 0.2275], ["Ga", 0.6667, 0.3333, 0.2275], ["Ga", 0.8333, 0.6667, 0.2275], ["Ga", 0.8333, 0.1667, 0.2275], ["N", 0.1667, 0.6667, 0.2415], ["N", 0.3333, 1.0, 0.2415], ["N", 0.1667, 0.1667, 0.2415], ["N", 0.3333, 0.5, 0.2415], ["N", 0.5, 0.8333, 0.2415], ["N", 0.5, 0.3333, 0.2415], ["N", 0.6667, 0.6667, 0.2415], ["N", 0.8333, 1.0, 0.2415], ["N", 0.6667, 0.1667, 0.2415], ["N", 0.8333, 0.5, 0.2415], ["N", 0.0, 0.8333, 0.2415], ["N", 1.0, 0.3333, 0.2415], ["H", 0.3333, 1.0, 0.2639], ["H", 0.1667, 0.1667, 0.2639], ["H", 0.3333, 0.5, 0.2639], ["H", 0.5, 0.8333, 0.2639], ["H", 0.6667, 0.6667, 0.2639], ["H", 0.6667, 0.1667, 0.2639], ["H", 0.8333, 0.5, 0.2639], ["H", 0.0, 0.8333, 0.2639], ["H", 1.0, 0.3333, 0.2639], ["Zr", 0.0333, 0.0545, 0.8744], ["Zr", 0.8486, 0.0684, 0.8092], ["Zr", 0.1082, 0.3989, 0.8747], ["O", 0.4828, 0.5006, 0.9593], ["O", 0.183, 0.3471, 0.9603], ["Zr", 0.6896, 0.2855, 0.7631], ["Zr", 0.8713, 0.5501, 0.8642], ["O", 0.1665, 0.505, 0.9127], ["Zr", 0.5212, 0.3531, 0.6799], ["N", 0.7542, 0.1504, 0.8349], ["O", 0.7313, 0.0839, 0.6522], ["O", 0.1533, 0.2596, 0.7262], ["O", 0.5113, 0.9786, 0.8085], ["N", 0.715, 0.5409, 0.8291], ["Zr", 0.9444, 0.1861, 0.7432], ["O", 0.9871, 0.5257, 0.9593], ["O", 0.913, 0.1661, 0.694], ["N", 0.34, 0.6519, 0.6533], ["O", 0.9801, 0.6264, 0.9054], ["O", 0.2783, 0.5948, 0.7971], ["O", 0.3048, 0.657, 0.9605], ["Zr", 0.0218, 0.9384, 0.7583], ["O", 0.9023, 0.7585, 0.8597], ["O", 0.8427, 0.7202, 0.7517], ["O", 0.3998, 0.165, 0.6488], ["O", 0.6841, 0.8743, 0.8029], ["O", 0.0016, 0.6269, 0.8237], ["O", 0.3031, 0.5742, 0.8621], ["O", 0.5591, 0.6093, 0.8056], ["O", 0.1046, 0.8217, 0.7822], ["O", 0.3043, 0.3542, 0.7711], ["Zr", 0.6408, 0.6012, 0.7351], ["Zr", 0.2728, 0.0256, 0.6803], ["O", 0.0762, 0.317, 0.8176], ["Zr", 0.0686, 0.8507, 0.83], ["O", 0.2755, 0.9216, 0.8306], ["Zr", 0.5716, 0.8943, 0.9317], ["Zr", 0.2025, 0.6829, 0.6806], ["O", 0.4926, 0.6578, 0.7512], ["Zr", 0.0744, 0.4831, 0.8015], ["O", 0.1482, 0.9548, 0.8802], ["Zr", 0.2143, 0.2281, 0.8068], ["N", 0.6899, 0.7339, 0.6975], ["N", 0.1852, 0.3648, 0.6552], ["O", 0.1643, 0.2548, 0.8691], ["P", 0.7994, 0.7485, 0.6725], ["N", 0.2444, 0.0949, 0.7787], ["P", 0.9798, 0.4723, 0.7384], ["N", 0.6372, 0.4578, 0.7755], ["N", 0.8427, 0.3467, 0.7209], ["O", 0.3278, 0.1303, 0.9592], ["P", 0.5755, 0.4745, 0.8078], ["O", 0.2197, 0.8506, 0.6546], ["O", 0.3721, 0.8224, 0.7647], ["P", 0.6018, 0.1185, 0.8258], ["P", 0.9117, 0.0933, 0.9271], ["P", 0.4871, 0.0351, 0.7189], ["N", 0.0058, 0.1048, 0.778], ["Zr", 0.7243, 0.208, 0.6844], ["O", 0.4462, 0.6919, 0.9081], ["Zr", 0.8776, 0.5412, 0.6853], ["O", 0.6268, 0.8156, 0.9623], ["O", 0.7751, 0.9649, 0.9166], ["N", 0.6735, 0.3314, 0.9585], ["N", 0.4602, 0.4873, 0.6576], ["N", 0.5112, 0.1588, 0.6963], ["P", 0.3288, 0.5089, 0.6652], ["Zr", 0.7343, 0.7564, 0.8351], ["Zr", 0.8576, 0.6192, 0.788], ["O", 0.856, 0.9732, 0.8491], ["O", 0.6194, 0.0884, 0.9092], ["Zr", 0.191, 0.9929, 0.928], ["O", 0.166, 0.0133, 0.723], ["Zr", 0.4761, 0.7564, 0.7877], ["N", 0.5015, 0.9905, 0.9597], ["O", 0.438, 0.3519, 0.819], ["N", 0.0543, 0.6024, 0.7165], ["Zr", 0.1496, 0.6698, 0.9312], ["O", 0.2758, 0.8494, 0.9105], ["N", 0.8128, 0.8749, 0.6518], ["O", 0.6143, 0.2311, 0.8032], ["O", 0.1417, 0.8308, 0.9584], ["O", 0.308, 0.2244, 0.6922], ["N", 0.7057, 0.3526, 0.659], ["O", 0.1015, 0.0427, 0.6582], ["O", 0.438, 0.8379, 0.8673], ["Zr", 0.3586, 0.9788, 0.8729], ["N", 0.5414, 0.1404, 0.8558], ["Zr", 0.7493, 0.9481, 0.6947], ["O", 0.7627, 0.6155, 0.6527], ["Zr", 0.3275, 0.9568, 0.7843], ["O", 0.3757, 0.1197, 0.9055], ["N", 0.9083, 0.4816, 0.7697], ["Zr", 0.3211, 0.2109, 0.741], ["O", 0.6874, 0.4826, 0.7082], ["O", 0.4486, 0.4214, 0.7245], ["N", 0.0368, 0.0572, 0.9237], ["O", 0.7324, 0.399, 0.8937], ["O", 0.3454, 0.9058, 0.707], ["P", 0.4347, 0.7014, 0.874], ["Zr", 0.3283, 0.5056, 0.9406], ["O", 0.8843, 0.9796, 0.7288], ["Zr", 0.8139, 0.5068, 0.9372], ["N", 0.0278, 0.5589, 0.6566], ["Zr", 0.7473, 0.2251, 0.8772], ["N", 0.6189, 0.0109, 0.7137], ["O", 0.7973, 0.1751, 0.773], ["O", 0.8123, 0.6532, 0.9594], ["O", 0.1101, 0.0529, 0.8321], ["N", 0.0836, 0.4237, 0.7538], ["O", 0.9332, 0.7607, 0.6867], ["N", 0.942, 0.4092, 0.8596], ["N", 0.4754, 0.1045, 0.7501], ["O", 0.5664, 0.7077, 0.8618], ["Zr", 0.1116, 0.2002, 0.6829], ["O", 0.8872, 0.1421, 0.9572], ["Zr", 0.2948, 0.4808, 0.7426], ["Zr", 0.5226, 0.1588, 0.9382], ["O", 0.8976, 0.8205, 0.8041], ["O", 0.2961, 0.5298, 0.6985], ["O", 0.9337, 0.2052, 0.9015]]}, "definitions": "The barrier for holes is the channel's valence edge less the insulator's, and that for electrons is the insulator's conduction edge less the channel's. By our own rule, the glass's valence edge passes over one filled level for every 20 anions, which in oxides usually puts it 0.2 to 0.7 eV under the highest, and with nitrogen can put it further. Its conduction edge passes over up to as many empty levels that are spread over fewer than ten atoms.", "run_times": ["r²SCAN and HSE06 on the channel's crystal (4 atoms): 11 s on 16 vCPUs (Intel Xeon).", "melt, quench and vibrations of the glass with PET-MAD, 6 runs (99 atoms): 2,165 to 2,662 s each on 4 vCPUs (AMD EPYC).", "r²SCAN relaxation of the glass in the DFT code, 6 runs (99 atoms): 220 to 356 s each on 16 vCPUs (AMD EPYC, Intel Xeon).", "levels of the glass in the DFT code, once with HSE06 and twice with dielectric-dependent PBE0, 6 runs (99 atoms): 298 to 608 s each on 16 vCPUs (Intel Xeon).", "melt and quench of the insulator on the channel with PET-MAD, 10 runs (289 atoms): 1,071 to 1,957 s each on 16 vCPUs (AMD EPYC).", "r²SCAN relaxation of the stack in the DFT code, 10 runs (379 atoms): 450 to 941 s each on 16 vCPUs (Intel Xeon)."]}